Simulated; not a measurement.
{"material": "amorphous Zr₅₅N₃₄Ta₁₁", "family": "amorphous metals", "design": {"base": "Zr", "second": "Ta", "second_percent": 11, "third": "N", "third_percent": 34, "fourth": null, "fourth_percent": 0}, "nominal_atomic_percent": {"N": 34.0, "Ta": 11.0, "Zr": 55.0}, "method": "One cell of this glass, which learned potentials quenched from the melt and DFT then relaxed. One cell's values scatter about the glass's. Where there is nitrogen, springs keep its atoms from pairing while a cell is hot, so a real melt might lose that nitrogen as gas. So fast a quench leaves more disorder than a real glass has, and the composition may really crystallise or unmix. VASP then calculated the cells in r²SCAN at one k-point, without spin. A cell counts as relaxed if no force is over 0.15 eV/Å. For the moduli, our DFT code relaxed the atoms of this cell further, to a tolerance of 0.01 eV/Å, in r²SCAN at one k-point, at VASP's volume and with spin treated as in VASP. No atom moved by more than 0.04 Å. Our DFT code then relaxed the atoms again under each of six strains, at ±1%. A cell gives no moduli if an atom then moves by over 0.15 Å. One k-point is coarse for a metal, so a finer mesh could move the moduli either way. The moduli are Voigt's averages, an upper bound. Neighbours are counted within the mean of their solid-angle shells (but within 0.4 Å of the sum of their covalent radii for a pair with N), and their means are over the atoms. The mean bond length averages each kind of bond's median. The formation energy is from the elements' crystals and molecules, whose runs had their own cutoff and k-meshes, with no correction.", "check_against_measurements": {"summary": "Against measurements on amorphous metals, this method's mean error, and its root-mean-square error in a change, were: density 3% high and 9% (31 cases); Young's modulus 9% low and 17% (58 cases, and 2 with no value). Over amorphous materials of all sorts, they were 1% high and 2% for 50 bond lengths, and 1% high and 13% for 53 coordination numbers. No formation energy or thermal conductivity was compared. Magnetisations were compared almost only for alloys rich in Fe, Co and Ni. The spins start parallel, so a dilute alloy can keep a moment here and really be no ferromagnet, as Co₄₅Y₅₅ did, with 0.12 T. Moduli for which DFT relaxed the atoms under strain, as here, weren't compared with measurements. In those that were, a learned potential proposed how the atoms shift, which relaxes them less fully, and so gives stiffer values. So this record's method is probably further below measured moduli, on average, than that comparison shows.", "properties": {"density": {"bar": "missed, with an error in a change of 9%, against a bar of 5.5% and 80% for predicting no change", "least_change_taken_as_resolved": "10%"}, "Young's modulus": {"bar": "unchecked", "least_change_taken_as_resolved": "22%"}}}, "atoms_in_the_cell": {"N": 35, "Ta": 11, "Zr": 56}, "density_g_per_cm3": 7.519, "youngs_modulus_gpa": 143.425, "mean_coordination": 10.098, "mean_bond_length_angstrom": 2.827, "formation_energy_ev_per_atom": -0.997, "bulk_modulus_gpa": 132.074, "shear_modulus_gpa": 54.368, "failures": [], "structure_from_the_learned_potential": {"cubic_cell_side_angstrom": 11.88, "positions_angstrom": {"N": [[0.897, 8.889, 7.652], [8.877, 6.008, 9.766], [3.708, 7.56, 8.861], [3.437, 3.852, 6.58], [9.965, 3.785, 4.801], [6.487, 10.145, 9.452], [2.559, 0.075, 5.11], [3.281, 5.496, 3.763], [4.16, 1.804, 10.677], [4.103, 4.955, 11.829], [7.106, 8.843, 7.111], [0.033, 1.653, 5.678], [6.726, 7.703, 11.302], [10.544, 6.984, 0.39], [8.545, 10.93, 5.796], [10.239, 10.11, 1.693], [10.394, 2.702, 1.703], [9.978, 8.34, 4.379], [3.247, 11.152, 2.179], [4.925, 1.774, 5.193], [4.706, 7.385, 6.38], [0.802, 6.918, 5.353], [8.637, 6.363, 5.851], [3.356, 0.888, 7.786], [4.8, 9.699, 4.683], [3.616, 10.361, 10.943], [10.417, 1.924, 8.307], [1.077, 9.167, 11.832], [6.101, 4.74, 6.835], [8.575, 4.607, 1.192], [7.342, 11.073, 3.343], [6.562, 0.944, 8.911], [8.103, 7.739, 1.834], [6.356, 11.191, 0.634], [1.056, 6.29, 9.695]], "Ta": [[3.947, 5.805, 1.79], [10.963, 9.468, 8.503], [8.982, 2.786, 0.118], [6.788, 9.806, 5.02], [6.688, 6.821, 6.56], [2.16, 3.74, 2.859], [9.404, 5.988, 7.783], [3.779, 1.178, 3.527], [4.186, 3.884, 10.14], [10.384, 0.407, 1.258], [6.061, 7.612, 1.452]], "Zr": [[10.282, 0.141, 6.697], [10.729, 9.443, 11.443], [2.267, 2.033, 6.131], [1.714, 4.442, 8.645], [5.639, 9.585, 11.277], [11.474, 2.717, 3.658], [10.24, 7.974, 2.284], [1.622, 7.031, 3.296], [2.621, 7.961, 6.549], [0.183, 6.721, 7.524], [1.579, 11.027, 10.871], [10.81, 0.598, 9.946], [7.842, 8.259, 9.367], [6.349, 4.42, 0.947], [7.859, 7.098, 3.875], [2.232, 1.705, 9.596], [0.519, 0.033, 4.467], [8.03, 4.192, 5.919], [10.424, 3.738, 9.689], [3.117, 8.734, 0.866], [4.678, 11.735, 9.223], [7.043, 4.878, 9.051], [4.491, 11.524, 6.05], [5.189, 2.599, 7.362], [5.339, 10.481, 2.637], [11.087, 3.289, 6.739], [8.681, 3.425, 3.035], [7.324, 11.079, 7.637], [4.694, 7.492, 4.233], [4.771, 6.726, 10.62], [6.306, 2.233, 10.626], [1.766, 10.912, 7.404], [7.015, 0.967, 4.857], [8.037, 9.91, 1.416], [0.26, 2.755, 0.246], [0.517, 9.971, 1.951], [2.778, 10.02, 4.053], [1.878, 5.457, 11.582], [7.089, 1.017, 1.725], [10.818, 5.061, 1.449], [5.104, 8.892, 7.999], [7.819, 11.623, 10.664], [8.385, 6.413, 0.01], [4.27, 5.643, 7.648], [1.915, 8.267, 9.731], [4.845, 3.971, 4.551], [9.11, 8.645, 6.359], [10.919, 6.708, 10.25], [3.75, 2.903, 0.868], [1.98, 5.044, 5.498], [10.607, 5.954, 4.81], [4.266, 0.157, 0.349], [1.601, 0.726, 1.631], [8.303, 2.039, 8.271], [11.874, 8.985, 5.35], [9.512, 10.64, 3.841]]}}, "structure_relaxed_by_dft": {"cubic_cell_side_angstrom": 11.878, "positions_angstrom": {"N": [[0.852, 8.819, 7.662], [8.776, 6.148, 9.756], [3.616, 7.582, 8.86], [3.459, 3.86, 6.58], [9.926, 3.781, 4.73], [6.436, 10.106, 9.418], [2.494, 0.043, 5.178], [3.29, 5.502, 3.793], [4.183, 1.776, 10.663], [4.132, 4.957, 0.007], [7.05, 8.871, 7.077], [0.013, 1.688, 5.674], [6.563, 7.6, 11.223], [10.532, 7.088, 0.37], [8.552, 10.958, 5.837], [10.211, 10.115, 1.738], [10.453, 2.732, 1.711], [9.953, 8.307, 4.399], [3.236, 11.036, 2.126], [4.981, 1.773, 5.186], [4.685, 7.423, 6.391], [0.779, 6.884, 5.365], [8.608, 6.345, 5.833], [3.382, 0.904, 7.747], [4.775, 9.703, 4.687], [3.673, 10.295, 10.952], [10.529, 2.002, 8.387], [1.074, 9.158, 11.77], [6.082, 4.741, 6.809], [8.641, 4.634, 0.952], [7.311, 11.14, 3.38], [6.605, 0.901, 8.95], [8.078, 7.827, 1.835], [6.316, 11.306, 0.592], [0.953, 6.093, 9.697]], "Ta": [[3.982, 5.782, 1.851], [10.938, 9.392, 8.536], [9.058, 2.724, 0.089], [6.772, 9.832, 5.031], [6.677, 6.827, 6.544], [2.26, 3.64, 2.873], [9.372, 5.943, 7.774], [3.688, 1.193, 3.676], [4.252, 3.877, 10.205], [10.392, 0.455, 1.328], [5.997, 7.653, 1.494]], "Zr": [[10.305, 0.053, 6.735], [10.713, 9.428, 11.462], [2.178, 2.048, 6.175], [1.936, 4.378, 8.572], [5.705, 9.595, 11.314], [11.541, 2.822, 3.625], [10.265, 7.969, 2.306], [1.582, 7.037, 3.326], [2.571, 7.902, 6.61], [0.145, 6.565, 7.546], [1.594, 11.024, 10.802], [10.823, 0.571, 9.948], [7.779, 8.261, 9.282], [6.41, 4.507, 0.652], [7.847, 7.202, 3.884], [2.263, 1.718, 9.558], [0.472, 0.049, 4.452], [8.013, 4.154, 5.919], [10.927, 3.727, 9.668], [3.087, 8.789, 0.857], [4.66, 11.718, 9.207], [6.982, 4.884, 9.053], [4.475, 11.512, 6.055], [5.192, 2.584, 7.369], [5.306, 10.481, 2.635], [11.016, 3.309, 6.674], [8.73, 3.555, 2.904], [7.29, 11.123, 7.623], [4.668, 7.512, 4.237], [4.618, 6.776, 10.613], [6.338, 2.149, 10.67], [1.754, 10.866, 7.408], [7.021, 0.99, 4.855], [8.037, 9.966, 1.473], [0.349, 2.66, 0.296], [0.497, 9.941, 1.931], [2.712, 10.023, 4.045], [1.872, 5.38, 11.535], [7.1, 1.081, 1.718], [10.82, 5.081, 1.304], [5.051, 8.926, 7.961], [7.944, 11.513, 10.613], [8.355, 6.577, 0.024], [4.288, 5.66, 7.65], [1.77, 8.208, 9.711], [4.887, 3.944, 4.663], [9.083, 8.644, 6.39], [10.817, 6.739, 10.219], [4.042, 2.907, 1.065], [1.99, 5.023, 5.498], [10.589, 5.961, 4.821], [4.192, 0.145, 0.347], [1.602, 0.669, 1.674], [8.389, 2.103, 8.376], [11.845, 8.961, 5.388], [9.494, 10.593, 3.901]]}}, "run_times": ["tight r²SCAN relaxation in our DFT code, 6 runs (98 to 102 atoms): 28 to 110 s each on 16 vCPUs (AMD EPYC, Intel Xeon).", "r²SCAN relaxations in our DFT code at a strain of each sign, 19 runs (98 to 102 atoms): 59 to 247 s each on 16 vCPUs (AMD EPYC, Intel Xeon)."]}